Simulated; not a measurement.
{"material": "amorphous Zr₅₈La₂₅Hf₁₇ oxide", "family": "amorphous high-κ oxides", "design": {"base": "Zr", "second": "Hf", "second_percent": 17, "third": "La", "third_percent": 25, "fourth": null, "fourth_percent": 0, "nitrogen": 0}, "nominal_atomic_percent": {"Hf": 5.91, "La": 8.7, "O": 65.22, "Zr": 20.17}, "method": "One cell of this glass, which learned potentials quenched from the melt and DFT then relaxed. One cell's values scatter about the glass's. Springs kept the hot anions from pairing. So fast a quench leaves more disorder than a real glass has, and the composition may really crystallise or unmix. VASP then calculated the cells in r²SCAN+rVV10 at one k-point, without spin. A cell counts as relaxed if no force is over 0.15 eV/Å. A learned potential proposes how the ions follow a strain or a field, and directions in which it slides are pinned. That can leave one cell's modulus a fifth too high. The moduli are Voigt's averages, an upper bound. Neighbours are counted within 1.32 times the cation's usual distance to its three nearest anions, and their means are over the cations. The mean bond length averages each kind of bond's median. The formation energy is from the elements' crystals and molecules, whose runs had their own cutoff and k-meshes, with no correction. The electrons' responses are plain r²SCAN's. The spectrum is of independent electrons on a finer mesh, with the empty bands raised by HSE06's shift. Tauc's line is fitted where α is 30,000 to 200,000 per cm, and no gap is given where it ends well below the cells' lowest transitions. The index is at 633 nm, from ε∞ in a finite field, with that spectrum's dispersion.", "check_against_measurements": {"summary": "Against measurements on dense films and bulk glasses of oxides and oxynitrides, this method's mean error, and its root-mean-square error in a change, were: density 1% low and 5% (45 cases); Young's modulus 18% low and 21% (29 cases); index 1% high and 3% (34 cases); dielectric constant κ 3% low and 37% (76 cases); Tauc gap 13% low and 23% (31 cases, and 1 with no value). Over amorphous materials of all sorts, they were 1% high and 2% for 50 bond lengths, and 1% high and 13% for 53 coordination numbers. No formation energy or thermal conductivity was compared.", "properties": {"density": {"bar": "met", "least_change_taken_as_resolved": "12%"}, "Young's modulus": {"bar": "missed, with an error in a change of 21% (23% among films), against a bar of 11% and 64% for predicting no change", "least_change_taken_as_resolved": "26%"}, "refractive index": {"bar": "missed, with an error in a change of 4.1% among films, against a bar of 3.5% and 19% for predicting no change", "least_change_taken_as_resolved": "7%"}, "dielectric constant κ": {"bar": "missed, with an error in a change of 37% (45% among films), against a bar of 15% and 90% for predicting no change", "least_change_taken_as_resolved": "57%"}, "Tauc gap": {"bar": "missed, with an error in a change of 23%, against a bar of 9% and 39% for predicting no change", "least_change_taken_as_resolved": "26%"}, "mean bond length": {"bar": "missed, with an error in a change of 2.7% among films, against a bar of 2% and 22% for predicting no change", "least_change_taken_as_resolved": "4%"}, "mean coordination number": {"bar": "missed, with an error in a change of 13% (15% among films), against a bar of 10% and 69% for predicting no change", "least_change_taken_as_resolved": "17%"}}}, "known_limit": "In the comparison with measurements, five of nine films with much La or Zr had a calculated κ of 1.6 to 1.8 times the measured one, though two of LaLuO₃ had a third too little. So a rise in κ that comes from adding either may not be real.", "atoms_in_the_cell": {"Hf": 6, "La": 8, "O": 64, "Zr": 20}, "density_g_per_cm3": 6.387, "youngs_modulus_gpa": 98.309, "mean_coordination": 6.529, "mean_bond_length_angstrom": 2.228, "formation_energy_ev_per_atom": -3.704, "static_dielectric_constant": 25.438, "refractive_index": 2.141, "tauc_gap_ev": 5.196, "bulk_modulus_gpa": 104.784, "shear_modulus_gpa": 36.583, "electronic_dielectric_constant": 4.435, "hse06_gap_between_levels_at_gamma_ev": 5.183, "failures": [], "structure_from_the_learned_potential": {"cubic_cell_side_angstrom": 10.959, "positions_angstrom": {"Hf": [[10.554, 4.175, 2.275], [0.722, 7.254, 2.592], [3.225, 3.761, 8.536], [3.284, 10.875, 9.392], [2.63, 6.67, 0.039], [5.575, 7.051, 5.548]], "La": [[0.74, 1.198, 7.589], [10.905, 4.84, 9.589], [7.698, 1.281, 4.663], [9.18, 6.409, 4.967], [0.061, 8.962, 9.995], [2.742, 2.753, 1.319], [1.849, 4.977, 5.579], [2.766, 10.257, 2.223]], "O": [[10.328, 10.249, 1.193], [6.978, 7.683, 1.538], [1.367, 6.811, 9.39], [4.425, 8.507, 1.501], [9.827, 2.449, 8.653], [3.246, 5.6, 7.576], [4.085, 3.171, 6.708], [0.666, 0.414, 9.907], [6.936, 8.569, 6.03], [5.368, 4.006, 8.955], [8.609, 4.71, 8.538], [2.503, 6.128, 2.077], [0.026, 3.249, 0.468], [6.873, 6.22, 10.411], [6.791, 8.41, 9.025], [5.057, 10.386, 8.629], [8.124, 4.036, 5.251], [2.071, 9.492, 8.577], [10.124, 1.908, 5.756], [2.825, 4.551, 10.442], [6.416, 1.385, 9.77], [5.22, 8.298, 3.901], [5.244, 0.194, 2.316], [6.863, 6.164, 4.262], [2.149, 8.358, 3.6], [7.405, 2.618, 7.35], [1.778, 2.434, 5.592], [3.34, 0.336, 0.294], [0.117, 5.679, 3.714], [10.822, 5.837, 1.014], [2.945, 1.686, 8.645], [7.844, 10.542, 2.687], [7.162, 2.369, 2.605], [3.05, 1.476, 3.476], [5.003, 2.681, 0.714], [9.115, 7.498, 7.186], [4.351, 8.248, 6.749], [10.522, 5.024, 6.335], [6.454, 5.871, 7.036], [8.879, 10.292, 4.961], [5.381, 4.869, 2.283], [1.563, 7.469, 6.313], [9.927, 2.367, 3.03], [5.441, 0.412, 5.389], [2.697, 10.787, 5.863], [9.647, 7.89, 2.094], [10.911, 9.974, 6.737], [9.141, 9.927, 8.936], [6.439, 9.952, 0.285], [4.043, 5.987, 4.646], [1.148, 1.183, 1.805], [9.35, 6.97, 10.044], [1.502, 8.217, 0.85], [5.742, 3.139, 4.836], [1.367, 3.576, 3.099], [1.295, 3.736, 8.036], [7.369, 10.795, 7.334], [8.511, 1.164, 10.913], [8.618, 5.048, 2.423], [10.614, 8.271, 4.303], [3.831, 7.854, 9.765], [7.469, 3.785, 0.093], [4.598, 6.248, 0.51], [0.542, 10.663, 3.87]], "Zr": [[2.777, 7.552, 7.915], [8.612, 6.561, 0.976], [9.731, 9.78, 3.09], [6.858, 4.235, 3.438], [8.926, 9.508, 6.83], [6.45, 1.296, 1.056], [6.174, 9.403, 2.476], [6.005, 3.873, 6.751], [0.701, 1.768, 3.928], [7.878, 6.639, 8.554], [1.312, 9.25, 5.354], [5.664, 7.944, 10.733], [7.26, 10.489, 9.442], [7.929, 2.71, 9.444], [9.379, 3.471, 6.752], [10.574, 1.151, 0.431], [4.361, 6.654, 2.719], [5.589, 4.498, 10.939], [5.581, 9.925, 6.729], [3.692, 1.564, 5.308]]}}, "structure_relaxed_by_dft": {"cubic_cell_side_angstrom": 10.936, "positions_angstrom": {"Hf": [[10.505, 4.155, 2.273], [0.717, 7.23, 2.588], [3.232, 3.743, 8.527], [3.254, 10.855, 9.391], [2.628, 6.657, 0.04], [5.558, 7.042, 5.548]], "La": [[0.741, 1.185, 7.559], [10.893, 4.834, 9.56], [7.68, 1.273, 4.662], [9.151, 6.399, 4.941], [0.065, 8.925, 9.963], [2.73, 2.773, 1.331], [1.842, 4.951, 5.601], [2.775, 10.238, 2.233]], "O": [[10.297, 10.228, 1.171], [6.958, 7.663, 1.539], [1.362, 6.8, 9.37], [4.407, 8.496, 1.499], [9.813, 2.433, 8.624], [3.271, 5.587, 7.571], [4.072, 3.166, 6.696], [0.723, 0.419, 9.887], [6.922, 8.554, 6.018], [5.365, 4.008, 8.942], [8.599, 4.699, 8.521], [2.475, 6.085, 2.057], [0.006, 3.241, 0.457], [6.86, 6.216, 10.378], [6.781, 8.413, 8.997], [5.036, 10.384, 8.635], [8.082, 4.012, 5.236], [2.061, 9.466, 8.545], [10.111, 1.907, 5.737], [2.801, 4.548, 10.417], [6.383, 1.403, 9.764], [5.2, 8.275, 3.9], [5.22, 0.186, 2.33], [6.841, 6.148, 4.258], [2.182, 8.298, 3.586], [7.386, 2.609, 7.34], [1.786, 2.399, 5.585], [3.338, 0.369, 0.31], [0.095, 5.662, 3.7], [10.78, 5.817, 1.011], [2.949, 1.689, 8.623], [7.823, 10.524, 2.679], [7.143, 2.364, 2.595], [3.045, 1.489, 3.451], [4.987, 2.688, 0.721], [9.101, 7.481, 7.162], [4.347, 8.235, 6.741], [10.482, 5.017, 6.315], [6.453, 5.867, 7.03], [8.876, 10.266, 4.943], [5.33, 4.851, 2.294], [1.572, 7.436, 6.301], [9.896, 2.344, 3.023], [5.448, 0.406, 5.366], [2.733, 10.74, 5.829], [9.61, 7.87, 2.102], [10.902, 9.955, 6.706], [9.143, 9.917, 8.91], [6.418, 9.94, 0.291], [4.028, 5.965, 4.66], [1.131, 1.184, 1.798], [9.339, 6.963, 10.016], [1.493, 8.201, 0.851], [5.702, 3.117, 4.823], [1.342, 3.574, 3.111], [1.308, 3.744, 7.986], [7.354, 10.782, 7.322], [8.489, 1.136, 10.852], [8.589, 5.038, 2.434], [10.617, 8.251, 4.279], [3.825, 7.851, 9.748], [7.471, 3.795, 0.107], [4.592, 6.245, 0.513], [0.57, 10.622, 3.848]], "Zr": [[2.786, 7.534, 7.901], [8.59, 6.542, 0.967], [9.716, 9.762, 3.068], [6.825, 4.222, 3.43], [8.909, 9.489, 6.819], [6.42, 1.28, 1.06], [6.159, 9.378, 2.482], [5.99, 3.87, 6.737], [0.707, 1.753, 3.914], [7.854, 6.631, 8.533], [1.332, 9.218, 5.346], [5.654, 7.944, 10.711], [7.257, 10.491, 9.43], [7.914, 2.711, 9.428], [9.354, 3.463, 6.735], [10.557, 1.15, 0.401], [4.318, 6.65, 2.733], [5.584, 4.498, 10.929], [5.56, 9.915, 6.735], [3.719, 1.578, 5.28]]}}, "run_times": ["melt and quench on the learned potential PET-MAD-S 1.6 (with VASP's single points, to correct its pressure), 6 runs (98 to 103 atoms): 5,036 to 7,458 s each on 4 vCPUs (AMD EPYC, Intel Xeon).", "r²SCAN+rVV10 relaxation in VASP, 6 runs (98 to 103 atoms): 370 to 1,302 s each on 16 vCPUs (AMD EPYC, Intel Xeon).", "r²SCAN response to a field in VASP, 4 runs (98 to 103 atoms): 2,287 to 4,194 s each on 16 vCPUs (AMD EPYC, Intel Xeon).", "r²SCAN+rVV10 force constants in VASP, 4 runs (98 to 103 atoms): 674 to 1,115 s each on 16 vCPUs (AMD EPYC, Intel Xeon).", "r²SCAN+rVV10 elastic constants in VASP, 6 runs (98 to 103 atoms): 945 to 2,199 s each on 16 vCPUs (AMD EPYC, Intel Xeon).", "HSE06 levels in VASP, 4 runs (98 to 103 atoms): 312 to 545 s each on 16 vCPUs (AMD EPYC).", "r²SCAN optical spectrum in VASP, 4 runs (98 to 103 atoms): 688 to 1,455 s each on 16 vCPUs (AMD EPYC, Intel Xeon)."]}